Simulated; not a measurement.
{"formula": "TlSbP2Se6", "space_group": "P2_1", "property": "point defect", "of": {"defect": "Tl vacancy"}, "method": {"name": "HSE06 supercell at one k-point, with the atoms held where r²SCAN+rVV10 left them after a search in PBEsol, and corrected for its size", "program": "VASP 6.6.1, with our DFT code for the band gap and the permittivities, and pydefect 0.10.1 for the correction"}, "notes": ["Charges from +1 to −3 were calculated, in a supercell of 60 atoms whose images lie 10.5 Å apart. There, at one mean-value k-point, away from Γ, VASP relaxed eleven defect structures with PBEsol, and then, with r²SCAN+rVV10, the best at each charge that the defect held. A relaxation stops, often at its first step in the second functional, once it is predicted to gain under 4 meV more in the first or 8 meV in the second, and that gain is counted. One that runs out of steps may have up to 50 meV left. The size correction (after Kumagai and Oba) uses a static permittivity of 14 to 27 by axis.", "The remaining notes are on the crystal's structure and ground state.", "The gap in r²SCAN+rVV10 is typically 20 to 30% too narrow, by our tests."], "caution": "Some of these results are doubtful; see the notes after them.", "values": {"host_band_gap_eV": 2.07, "stable_charges": null, "transition_levels": [{"charges": "0/-1", "above_valence_band_eV": null, "below_conduction_band_eV": null}, {"charges": "-1/-3", "above_valence_band_eV": null, "below_conduction_band_eV": null}]}, "structure": {"cell": {"a": 6.867, "b": 7.917, "c": 9.946, "beta": 90.57}, "sites": [["Tl", "2a", 0.1873, 0, 0.0028], ["Sb", "2a", 0.3176, 0.7172, 0.4847], ["P", "2a", 0.1943, 0.2945, 0.3213], ["P", "2a", 0.3017, 0.5068, 0.1902], ["Se", "2a", 0.0768, 0.7011, 0.7634], ["Se", "2a", 0.086, 0.7041, 0.2254], ["Se", "2a", 0.1533, 0.4147, 0.5238], ["Se", "2a", 0.3394, 0.4115, 0.9924], ["Se", "2a", 0.4214, 0.0967, 0.3208], ["Se", "2a", 0.4315, 0.0873, 0.6967]], "relaxed_in": "r²SCAN+rVV10", "starting_structure": "a calculated one from the Materials Project"}, "ground_state": {"method": "r²SCAN+rVV10", "program": "our DFT code", "energy_above_hull_meV_per_atom": 0, "magnetic_order": "none"}, "notes_on_the_results": {"notes": ["VASP then ran HSE06 on two of the defect's structures and on the perfect cell, with the atoms held. Those are the states that were stable in r²SCAN or might become so, and the hybrid hasn't tested any other charge. The valence-band top is the perfect cell's highest level, moved by r²SCAN's step from its k-point to the true top, and the gap of 2.1 eV is HSE06's by our DFT code. These values leave out spin–orbit coupling, which narrows the ground state's gap by 0.08 eV.", "The study in r²SCAN has these doubts. At a charge of −3, but for the move of the conduction-band bottom to HSE06's, electrons are bound hardly more deeply than in the perfect crystal, if at all, and may lie on the host. So that charge isn't counted. Whether a charge more negative than −1 is stable isn't known, since that turns on an energy that this method can't give. The hybrid ran only on its structures, so a level beside a charge of −3 isn't settled here either.", "As the Fermi level rises through the gap, the defect's charge seems to go from 0 to −1, then −3. (0/−1) isn't settled: at a charge of 0, its hole might trap itself in so polar a crystal, and no distortion that would trap it was calculated. (−1/−3) isn't settled: at a charge of −2, not every starting structure settled in the search for a distortion that traps its hole. Whatever that state's energy, the charges −1 and −3 cross 1.92 eV above the valence-band top and 0.16 eV below the conduction-band bottom. The charge of −1 may not be stable at all, since the state at a charge of −2 may lie lower. It isn't known whether the defect can turn positive.", "Counting from the valence-band top, the study from r²SCAN+rVV10's energies, in the same gap, has (0/−1) not settled; (−1/−3) unsettled at 1.78 eV. Not all of that study's levels are settled.", "At a charge of −1, its 9 nearest Se (at first 3.30 to 3.68 Å away) move by up to 0.2 Å inwards, and its 3 nearest P (at first 3.85 to 4.02 Å away) move about 0.05 Å inwards. At a charge of −3, its 9 nearest Se (at first 3.30 to 3.68 Å away) move by up to 0.1 Å outwards and 0.2 Å inwards, and its 3 nearest P (at first 3.85 to 4.02 Å away) move by under 0.05 Å on average, and one Sb and one Se have formed a bond of 2.81 Å.", "Not every starting structure settled in the search for a distortion that traps a hole at a charge of −3, so a lower state at a charge of −2 may have been missed."], "on_the_method": {"known_error": "This sort of defect wasn't checked systematically, but donors' levels deeper than 0.1 eV were 0.3 eV from measured ones on average, and anion vacancies' 0.5 eV."}}, "run_times": {"this_property": ["Our DFT code, r²SCAN single point (20 atoms, 24 k-points): 30 s on 4 vCPUs (AMD EPYC).", "Our DFT code, r²SCAN single point (20 atoms, 72 k-points): 20 s on 16 vCPUs (AMD EPYC).", "Our DFT code, r²SCAN single point with band energies, 3 runs (20 atoms, 24 k-points): from 17 s (bands at 20 k-points) to 26 s (bands at 54 k-points) on 16 vCPUs (AMD EPYC), summing to 62 s.", "Our DFT code, r²SCAN single point with band energies (20 atoms, 36 k-points, bands at 4 k-points): 58 s on 4 vCPUs (Intel Xeon).", "Our DFT code, HSE06 single point with band energies (20 atoms, 24 k-points, bands at 4 k-points): 6.2 min on 32 vCPUs (Intel Xeon).", "Our DFT code, r²SCAN DFPT Γ-point phonons, permittivity and Born charges with their ground state (20 atoms, 36 k-points, further k-points of its own for the field's response): 3.2 min on 16 vCPUs (Intel Xeon).", "pydefect, finite-size charge corrections, 14 runs: 1 to 3 s each on 4 vCPUs, summing to 30 s.", "Its runs, timed or not, include those on the perfect crystal, and the semilocal search for the defect's structures."]}}